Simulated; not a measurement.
{"formula": "Cs2AuCl", "space_group": "Cmcm", "property": "relaxed structure and formation energy", "method": {"name": "r²SCAN+rVV10", "program": "our DFT code"}, "notes": ["A learned potential took the relaxation's first steps, and DFT finished it. No distortion of lower symmetry was looked for, except any that an order of spins or orbitals brings, so the crystal may be unstable against one.", "The values with spin–orbit coupling rest on a further run, with no atom moved. All the others leave it out. In our tests on six compounds, our DFT code and VASP differed by 0.01 eV per atom on average in the coupling's effect on the formation energy.", "The hull is built from a list of measured and predicted phases of these elements, in the same method. Most of those were relaxed by a learned potential and then loosely by DFT, which in a few left the potential's cell as it was.", "In our tests the cohesive energies of 22 transition metals missed by 0.4 eV per atom on average, and a compound carries its elements' errors in proportion.", "A label such as Cs1 counts that element's sites, in the structure's order.", "The formation energy is relative to bcc Cs, fcc Au and Cl₂ molecules.", "Our list of phases has no other structure of this formula, so none was compared."], "caution": "Some of these results are doubtful; see the notes after them.", "values": {"formation_energy_eV_per_atom": -1.297, "energy_above_hull_meV_per_atom": 34, "cohesive_energy_eV_per_atom": 2.97, "band_gap_eV": 0.83, "gap_is_direct": true, "least_direct_gap_eV": 0.83, "density_g_per_cm3": 5.14, "volume_Å3_per_atom": 40.25, "magnetic_order": "none", "formation_energy_with_spin_orbit_eV_per_atom": -1.276, "band_gap_with_spin_orbit_eV": 0.83, "least_direct_gap_with_spin_orbit_eV": 0.83, "dimensions_of_bonding": 3, "is_polar": false, "nearest_neighbours_Å": {"Au–Au": 2.97, "Cs–Cl": 3.37}, "neighbours": {"Cs1": "1 Cl at 3.37 Å and 6 Au at 3.58 Å", "Cs2": "5 Cl (1 at 3.42 and 4 at 3.48 Å) [CsCl₅ square pyramid]", "Au": "2 Au at 2.97 Å (110° apart) and 6 Cs at 3.58 Å", "Cl": "6 Cs (1 at 3.37, 1 at 3.42 and 4 at 3.48 Å) [ClCs₆ octahedron, angles 86 to 94°]"}, "lowest_mixture_of_other_formulas": [{"formula": "CsCl", "space_group": "Pm-3m", "share_of_atoms": 0.5, "formation_energy_eV_per_atom": -2.341, "structure_is_from": "the Materials Project"}, {"formula": "CsAu", "space_group": "Cmcm", "share_of_atoms": 0.5, "formation_energy_eV_per_atom": -0.321, "structure_is_from": "Alexandria"}], "energy_above_that_mixture_meV_per_atom": 34}, "structure": {"cell": {"a": 4.954, "b": 26.715, "c": 4.865}, "sites": [["Cs", "4c", 0, 0.0648, 0.25], ["Cs", "4c", 0, 0.319, 0.25], ["Au", "4c", 0, 0.4682, 0.25], ["Cl", "4c", 0, 0.191, 0.25]], "relaxed_in": "r²SCAN+rVV10", "before_relaxation": {"source": "a calculated one from the Alexandria database", "space_group": "Cmcm", "cell": {"a": 5.031, "b": 27.556, "c": 5.063}, "sites": [["Cs", "4c", 0, 0.0642, 0.25], ["Cs", "4c", 0, 0.3163, 0.25], ["Au", "4c", 0, 0.4665, 0.25], ["Cl", "4c", 0, 0.1897, 0.25]]}}, "notes_on_the_results": {"notes": ["The CsAu in the mixture lies 4 meV per atom below a measured form, which is in space group Pm-3m (COD 1517937).", "The relaxed crystal is itself among the listed phases, one from Alexandria.", "No moments survive from a start with parallel spins.", "The band gap is direct, at a point near k = (0.5, 0, 0). The valence bands are as high at the zone-boundary point k = (0.5, 0.5, 0), to within 0.01 eV. Here k is in the reciprocal axes of the conventional cell.", "In our tests on compounds of Rh, Ir, Pd, Pt or Au with oxygen or a halogen, so narrow a gap in r²SCAN+rVV10 was typically 45 to 65% narrower than HSE06's, which may itself be too wide."], "on_the_method": {"known_error": "On compounds with a large volume per atom in our tests, it missed measured formation enthalpies by 0.06 eV per atom and volumes by 1.7% on average. Its competing phases and elements may have used any of our builds. Put on one zero, their energies agreed within 0.13 meV per atom in nine of ten, but about one magnetic run in fifty ended in another state."}}, "run_times": {"relaxation_and_ground_state": ["The learned potential PET-MAD, first guess at the structure, which DFT may not use (8 atoms): 10 s on 4 vCPUs (Intel Xeon).", "Our DFT code, r²SCAN+rVV10 single point, 2 runs (8 atoms): 9 s (30 k-points, spin-polarised) and 13 s (48 k-points) on 4 vCPUs.", "Our DFT code, r²SCAN+rVV10 relaxation (8 atoms, 30 k-points, 6 steps): 14 s on 4 vCPUs (AMD EPYC).", "Our DFT code, r²SCAN+rVV10 relaxation (8 atoms, 120 k-points, 4 steps): 11 s on 16 vCPUs (Intel Xeon).", "Our DFT code, r²SCAN+rVV10 single point with band energies (8 atoms, 80 k-points, bands at 94 k-points): 5 s on 16 vCPUs (AMD EPYC).", "Our DFT code, r²SCAN+rVV10 single point with band energies (8 atoms, 80 k-points, bands at 16 k-points): 19 s on 4 vCPUs (Intel Xeon).", "Our DFT code, r²SCAN+rVV10+SOC single point with band energies (8 atoms, 48 k-points, bands at 12 k-points): 6 s on 16 vCPUs (AMD EPYC).", "Together these used 10 vCPU-minutes."]}}